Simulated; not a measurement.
{"formula": "AlTiN2", "space_group": "P4/mmm", "property": "dilute substitutional solute", "of": {"solute": "Si"}, "method": {"name": "r²SCAN supercell, relaxed in a fixed cell and corrected for its strain", "program": "dft", "known_error": "In pure non-magnetic metals, plain r²SCAN missed 22 measured heats of solution by 0.13 eV on average and up to 0.5, 32 changes of volume by 0.6 Å³ and up to 3.8, with transition metals' the worst, and 18 bindings with a vacancy by 0.07 eV and up to 0.2, and all three heats at saturation were 0.3 to 0.7 eV too high; no compound was checked."}, "notes": ["One atom of Si took the place of one of Ti or Al or N in a supercell of 72 atoms that repeats every 9.3 Å, and the atoms were relaxed in the fixed cell. Each of four unlike sites was calculated.", "No site between the atoms was calculated. Each relaxation kept its starting symmetry, so a lower form with less would have been missed. Zero-point motion and the entropy of vibrations are left out.", "An element's sites are numbered in the order in which the structure lists them."], "caution": "The crystal's structure or ground state is in some doubt; see the notes after the results.", "structure": {"cell": {"a": 2.927, "c": 4.204}, "sites": [["Al", "1a", 0, 0, 0], ["Ti", "1d", 0.5, 0.5, 0.5], ["N", "1b", 0, 0, 0.5], ["N", "1c", 0.5, 0.5, 0]], "relaxed_in": "r²SCAN", "starting_structure": "an ordered model of a disordered alloy, made by putting other elements into a structure from the Materials Project or the Crystallography Open Database and relaxing it with the learned potential PET-OMat"}, "values": {"replaces": "Ti", "heat_of_solution_from_its_element_eV": 0.04, "chemical_potential_of_the_replaced_atom_for_that_heat_from_its_element_eV": -2.86, "heat_of_solution_at_saturation_eV": 1.25, "change_of_volume_Å3_per_solute_atom": -3.9}, "ground_state": {"method": "r²SCAN", "program": "dft", "energy_above_hull_meV_per_atom": 267, "magnetic_order": "none"}, "notes_on_the_results": {"notes": ["Its heat of solution on Ti is 0.04 eV, counted from Si (space group Fd-3m). That is for the growth of the host that favours the solute most, with a chemical potential, counted from the element at 0 K, of −2.86 eV for Ti, in equilibrium with N₂ gas at 1000 K and 1 bar and solid AlN from the Materials Project. It would be 1.19 eV on Al, 5.12 eV on N2 and 5.32 eV on N1, in the growth that favours each. So those differences aren't site preferences. In a growth in which the host is poorest in Ti, the Si prefers the site of Ti to that of Al by 1.15 eV. In a growth in which the host is poorest in Al, the Si prefers the site of Ti to that of Al by 1.15 eV. In a growth in which the host is poorest in N, the Si prefers the site of Ti to that of Al by 1.15 eV. At saturation the heat on Ti is 1.25 eV, with chemical potentials, counted from the elements at 0 K, of 0.00 eV for Si and −1.64 eV for Ti, in equilibrium with elemental Si, solid AlN from the Materials Project and solid Si₃N₄ from the Materials Project. The higher that is, the less dissolves. The host lies 267 meV per atom above its competing phases, which set the chemical potentials. Its own atoms' are on average that much higher, and one element's may be several times that, which would shift the heats.", "Relaxing moves the nearest atoms: 6 N by 0.15 Å inwards on average. By the cell's stress and the host's bulk modulus, each atom of Si would shrink the crystal by 3.9 Å³, or 43% of a mean atom's volume. For the fixed cell's strain, 0.01 eV has been taken off its energy there. No moment was put on the solute.", "The remaining notes are on the crystal's structure and ground state.", "Another structure of this formula, one from the Materials Project in space group R-3m, lies 50 meV per atom below the crystal."]}, "run_times": {"this_property": ["Choice of a supercell: 2 s on 16 vCPUs (AMD EPYC).", "r²SCAN single point, 11 runs: from 11 s (4 atoms, 4,536 k-points) to 4.2 min (72 atoms, 252 k-points) on 16 vCPUs (AMD EPYC), summing to 17 min.", "r²SCAN relaxation in a fixed cell, 8 runs (72 atoms, 3×3×3 k-mesh): from 25 s (4 steps) to 42 s (7 steps) on 16 vCPUs (AMD EPYC), summing to 4.8 min.", "Together these used 5.9 vCPU-hours.", "Its runs, timed or not, include those on the perfect crystal, but not any shared ones behind its elements' energies and its competing phases."]}}